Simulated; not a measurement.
{"formula": "C4H11NO2S", "space_group": "Pmn2_1", "property": "effective masses", "method": {"name": "r²SCAN+rVV10 without spin–orbit coupling or phonons, as the bare bands' conductivity masses, averaged over each edge's carriers at 300 K", "program": "The DFT code and BoltzTraP2 26.3.1", "known_error": "We have no test on crystals of molecules, whose masses depend strongly on the functional, and whose real carriers often hop as small polarons."}, "notes": ["A carrier's mass is the harmonic mean over directions.", "The distance to the next band is the least at one k-point, among the states within 0.1 eV of the edge.", "Coordinates of k are in the reciprocal axes of the conventional cell.", "The remaining notes are on the crystal's structure and ground state.", "In a crystal of molecules, the gap in r²SCAN+rVV10 was typically 35 to 45% narrower than by G₀W₀ in our tests."], "structure": {"cell": {"a": 7.871, "b": 6.507, "c": 6.191}, "sites": [["C", "2a", 0, 0.1884, 0], ["C", "2a", 0, 0.2164, 0.245], ["C", "4b", 0.159, 0.1244, 0.3463], ["H", "2a", 0, 0.0237, 0.966], ["H", "4b", 0.1133, 0.2559, 0.9275], ["H", "4b", 0.11, 0.4979, 0.6252], ["H", "4b", 0.1565, 0.9589, 0.3169], ["H", "4b", 0.1627, 0.1486, 0.5205], ["H", "4b", 0.2253, 0.8127, 0.7755], ["O", "4b", 0.1574, 0.5748, 0.2078], ["N", "2a", 0, 0.539, 0.5495], ["S", "2a", 0, 0.4922, 0.2922]], "relaxed_in": "r²SCAN+rVV10", "starting_structure": "a measured one from the Crystallography Open Database"}, "values": {"electron_mass_mₑ": 1.0, "electron_masses_by_direction_mₑ": {"along a": 0.61, "along c": 1.1, "along b": 2.8}, "electron_density_of_states_mass_mₑ": 1.2, "effective_density_of_conduction_states_at_300_K_per_cm3": 3.3e+19, "conduction_bottom_at": "Γ", "distance_to_the_next_conduction_band_eV": 0.74, "hole_mass_mₑ": 1.7, "hole_masses_by_direction_mₑ": {"along b": 0.81, "along a": 3.2, "along c": 4.1}, "hole_density_of_states_mass_mₑ": 2.0, "effective_density_of_valence_states_at_300_K_per_cm3": 7.1e+19, "valence_top_at": "zone-boundary point k = (0, 0.5, 0)", "distance_to_the_next_valence_band_eV": 0.18}, "ground_state": {"method": "r²SCAN+rVV10", "program": "dft", "energy_above_hull_meV_per_atom": 117, "magnetic_order": "none"}, "notes_on_the_results": {"notes": ["The remaining notes are on the crystal's structure and ground state.", "Its volume ends 6% smaller and its cell's c ends 6% shorter than in the measured structure from which it began. The calculation leaves out thermal and zero-point expansion."]}, "run_times": {"this_property": ["r²SCAN+rVV10 single point with band energies, 5 runs (38 atoms, 36 k-points): from 11 s (bands at 39 k-points) to 30 s (bands at 320 k-points) on 16 vCPUs, summing to 1.9 min.", "BoltzTraP2, band interpolation and Boltzmann transport (38 atoms, 3 bands, 456 irreducible k-points): 4 s on 4 vCPUs (AMD EPYC).", "Together these used 31 vCPU-minutes."]}}